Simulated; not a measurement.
{"material": "amorphous SiO₂/largely crystalline HfO₂ with an oxide layer of 50% Ac and 50% Hg", "family": "dipole layers between amorphous silica and largely crystalline hafnia", "design": {"dopant": "Hg", "codopant": "Ac", "share": 50}, "added_cations_1e14_per_cm2": {"Ac": 3.63, "Hg": 3.63}, "method": "Learned potentials made this structure. NEP89 quenched the two films, and PET-MAD relaxed them, and then, with every mass set to 25 u, melted the middle of the stack at 5000 K, held it at 3200 K for 4.5 ps, cooled it to 1400 K in 9 ps and then to 100 K, and relaxed it. r²SCAN at 500 eV (PAW, Γ point, dipole correction) then relaxed it for up to 12 steps, towards 0.12 eV/Å. Atoms tagged 0 stayed where the potentials put them, and those tagged 2 moved as one body. The undoped stacks' and crystalline oxides' values were calculated beforehand in the DFT code, with the same PAW files. A threshold shift is the vacuum step of a blank, which is the same stack with a layer of HfO₂, less this stack's.", "check_against_measurements": "This method missed its check: for six elements, differences between mean shifts were 0.32 V off, where 0.25 was allowed and predicting no change gives 0.44. That supports a large change's direction, and not its size. The other quantities are unchecked. No measured shift was compared for Ac. No measured shift was compared for Hg.", "limits": "There is no silicon channel, gate metal or fixed charge, and the layer was put at the interface by hand. The potentials have no explicit long-range electrostatics. PET-MAD's energies favour large dipoles more than r²SCAN's do, so it probably exaggerates differences between layers. The slab's free faces can set its gap. The melt's height is fixed by an assumed volume for each oxide, which the added thickness mostly repeats.", "note": "This is one small glass. Its step scatters from glass to glass by 0.6 to 1.2 V, depending on the layer, so only the mean of many is a prediction. A state's shares are as the DFT code divides it among the atoms, and another division would give other shares.", "zero_of_the_shifts": "The blank only adds HfO₂ to HfO₂, which should shift nothing, yet its vacuum step lies 0.26 ± 0.05 V from that of the stack with no layer, for an unknown cause. So the zero of these shifts is unsure by about that much, and those from the blank were mostly more negative than the measured ones.", "r2SCAN": {"vacuum_step_hafnia_less_silica_eV": -0.73, "slab_gap_eV": 2.457, "highest_filled_state_shares": {"Si": 0.0, "O": 0.95, "Hf": 0.04, "Ac": 0.0, "Hg": 0.0}, "lowest_empty_state_shares": {"Si": 0.02, "O": 0.51, "Hf": 0.05, "Ac": 0.01, "Hg": 0.41}, "threshold_shift_V": -1.292, "largest_force_left_eV_per_angstrom": 1.966, "dopants": {"Ac": {"effective_coordination_number": 6.4, "oxygen_bond_angstrom": 2.573, "share_of_its_oxygens_on_Si": 0.31, "share_of_its_oxygens_on_Hf": 0.85}, "Hg": {"effective_coordination_number": 2.57, "oxygen_bond_angstrom": 2.06, "share_of_its_oxygens_on_Si": 0.45, "share_of_its_oxygens_on_Hf": 0.64}}, "Si_O_Si_bridges": 41, "oxygens_on_one_Si": 14, "O_O_bonds": 0}, "structure_from_the_learned_potentials": {"cell_angstrom": [10.5, 10.5, 30.0], "elements": "Si O Si O Si O Si Si O O O Si O Si O O O Si O O O O Si O Si O O O O Si O O O O O O Si Si Si Si Si O O O O O Si O O O O O O O O O Si O O O Si Si O O O Si O Si O O Si Si O O Hf Hf O O Hf O Hf O O O O Hf Hf O Hf O Hf O O Hf O O O O O Hf O Hf O O O O Hf O O O O Hf O O Hf O O Hf Hf O O Hf O Hf Hf O Hf O O O Hf O O O Hf O O O O O O Hf Hf O Ac O Hg Ac Hg O O Hg O O Hg O O O O Ac O Ac", "tags": "010100001111110111111101100110010010111010000111100000100001010011010010121221122121122112221112211121211111221211112211122212121221221222121222111111111111111111", "positions_angstrom": [[3.743, 9.258, 7.56], [5.751, 4.048, 10.743], [0.996, 9.025, 6.718], [5.81, 1.457, 11.22], [5.669, 6.847, 7.726], [3.729, 0.395, 7.773], [1.188, 6.043, 6.399], [9.689, 3.949, 6.168], [10.45, 9.68, 11.734], [4.925, 6.209, 15.084], [9.848, 3.884, 12.62], [8.677, 1.381, 9.6], [2.91, 6.161, 13.456], [3.643, 2.762, 13.205], [6.398, 7.084, 9.151], [7.93, 7.72, 15.009], [0.714, 8.564, 14.301], [2.053, 3.46, 15.494], [0.268, 4.457, 10.195], [1.146, 7.631, 10.349], [7.257, 3.968, 12.976], [0.517, 3.295, 15.884], [3.985, 4.706, 6.52], [8.48, 0.336, 10.802], [1.469, 10.035, 14.386], [5.349, 4.508, 5.595], [6.988, 3.467, 7.428], [0.565, 1.89, 11.33], [2.763, 10.048, 15.315], [10.188, 5.199, 8.833], [9.614, 4.097, 7.795], [1.914, 0.215, 12.957], [8.946, 6.193, 9.118], [3.477, 3.138, 6.759], [5.448, 6.017, 12.475], [4.702, 2.614, 8.84], [6.504, 4.922, 11.86], [8.716, 3.878, 13.82], [4.974, 2.619, 10.518], [4.295, 1.884, 7.456], [10.18, 3.267, 11.164], [2.595, 9.152, 6.411], [4.532, 5.652, 7.771], [8.241, 4.316, 5.462], [0.747, 9.041, 8.329], [3.63, 2.751, 11.562], [4.427, 5.638, 13.674], [8.332, 8.259, 10.696], [2.202, 3.069, 13.895], [8.18, 1.117, 6.424], [0.695, 7.567, 6.052], [9.844, 1.242, 8.433], [0.072, 10.287, 6.23], [0.232, 5.026, 5.581], [1.938, 10.321, 10.345], [2.716, 5.594, 5.995], [6.854, 4.629, 6.277], [5.634, 1.477, 6.644], [7.288, 1.22, 8.835], [8.833, 2.794, 10.382], [9.772, 1.103, 6.782], [8.855, 9.49, 11.616], [5.046, 8.304, 7.223], [3.22, 8.6, 8.953], [7.634, 5.84, 11.21], [7.799, 6.892, 10.005], [6.85, 6.189, 6.787], [1.753, 8.899, 9.568], [0.929, 5.877, 8.01], [10.278, 2.436, 5.984], [1.066, 0.357, 11.592], [7.044, 1.832, 7.339], [4.727, 1.29, 20.944], [2.999, 3.049, 22.525], [4.276, 0.745, 16.012], [1.75, 6.541, 24.111], [5.853, 4.795, 24.535], [2.96, 2.371, 16.365], [2.236, 1.96, 18.445], [0.604, 4.792, 24.538], [1.751, 3.043, 24.111], [8.47, 10.109, 19.129], [8.248, 3.042, 22.526], [9.1, 5.503, 18.228], [5.863, 1.857, 16.849], [9.662, 8.291, 23.007], [7.0, 3.043, 24.112], [3.941, 3.174, 18.972], [5.436, 3.107, 20.33], [0.606, 8.292, 24.532], [4.413, 8.295, 23.007], [5.527, 10.045, 22.722], [4.401, 4.852, 21.006], [7.265, 0.94, 18.035], [3.682, 0.307, 17.924], [0.605, 1.294, 24.534], [8.247, 6.546, 22.525], [8.418, 0.155, 16.349], [7.255, 7.408, 19.759], [4.028, 10.162, 19.876], [3.046, 4.797, 24.484], [8.535, 6.294, 16.437], [0.276, 6.54, 22.722], [8.834, 2.358, 17.869], [2.635, 8.721, 19.733], [0.158, 0.356, 14.916], [7.334, 9.277, 20.494], [9.784, 7.935, 16.745], [0.278, 3.044, 22.721], [2.997, 10.042, 22.524], [6.401, 4.759, 19.503], [9.663, 4.791, 23.008], [4.083, 6.23, 18.758], [2.272, 0.832, 20.017], [9.27, 9.097, 15.261], [9.266, 8.378, 20.939], [8.297, 1.297, 24.483], [1.749, 10.042, 24.109], [9.147, 6.451, 19.929], [9.798, 1.398, 20.835], [5.999, 10.178, 19.118], [9.663, 1.294, 23.008], [5.855, 1.293, 24.537], [6.999, 6.544, 24.11], [9.329, 2.943, 19.792], [3.047, 8.293, 24.482], [5.456, 6.43, 20.125], [3.047, 1.295, 24.477], [5.088, 8.432, 20.855], [8.294, 4.794, 24.48], [4.413, 4.795, 23.008], [0.678, 0.914, 17.652], [8.298, 8.294, 24.484], [8.247, 10.045, 22.526], [9.892, 1.704, 16.266], [5.526, 3.044, 22.723], [2.998, 6.544, 22.525], [5.856, 8.296, 24.534], [0.52, 6.97, 19.606], [0.274, 10.042, 22.722], [6.701, 6.2, 16.991], [4.415, 1.293, 23.006], [7.001, 10.044, 24.112], [5.526, 6.546, 22.72], [5.087, 4.58, 17.081], [8.872, 5.033, 14.898], [2.042, 6.881, 11.872], [6.776, 1.096, 13.343], [1.944, 6.98, 15.52], [4.553, 4.026, 13.746], [4.407, 1.558, 13.975], [5.636, 8.126, 15.21], [9.643, 4.721, 20.852], [5.774, 10.131, 15.2], [2.543, 7.965, 17.769], [2.688, 4.847, 16.0], [0.862, 3.304, 19.209], [8.615, 2.416, 14.526], [8.244, 9.628, 13.099], [2.001, 5.282, 20.151], [7.18, 2.224, 19.712], [0.392, 9.797, 19.723]]}, "structure_after_r2SCAN": {"cell_angstrom": [10.5, 10.5, 30.0], "elements": "Si O Si O Si O Si Si O O O Si O Si O O O Si O O O O Si O Si O O O O Si O O O O O O Si Si Si Si Si O O O O O Si O O O O O O O O O Si O O O Si Si O O O Si O Si O O Si Si O O Hf Hf O O Hf O Hf O O O O Hf Hf O Hf O Hf O O Hf O O O O O Hf O Hf O O O O Hf O O O O Hf O O Hf O O Hf Hf O O Hf O Hf Hf O Hf O O O Hf O O O Hf O O O O O O Hf Hf O Ac O Hg Ac Hg O O Hg O O Hg O O O O Ac O Ac", "tags": "010100001111110111111101100110010010111010000111100000100001010011010010121221122121122112221112211121211111221211112211122212121221221222121222111111111111111111", "positions_angstrom": [[3.743, 9.258, 7.56], [5.741, 4.059, 10.65], [0.996, 9.025, 6.718], [5.804, 1.466, 11.213], [5.669, 6.847, 7.726], [3.729, 0.395, 7.773], [1.188, 6.043, 6.399], [9.689, 3.949, 6.168], [10.462, 9.702, 11.633], [4.232, 6.251, 14.87], [9.819, 3.836, 12.592], [8.672, 1.394, 9.593], [2.731, 5.389, 12.902], [3.54, 2.674, 13.118], [6.398, 7.084, 9.151], [7.784, 7.594, 14.924], [0.749, 8.301, 14.017], [1.705, 3.322, 15.216], [0.283, 4.471, 10.194], [1.085, 7.714, 10.332], [7.186, 3.856, 12.858], [0.199, 3.02, 15.586], [3.985, 4.706, 6.52], [8.464, 0.349, 10.799], [1.42, 9.83, 14.219], [5.349, 4.508, 5.595], [6.988, 3.467, 7.428], [0.578, 1.888, 11.286], [2.616, 9.744, 15.257], [10.188, 5.199, 8.833], [9.614, 4.097, 7.795], [1.927, 0.109, 12.879], [8.946, 6.193, 9.118], [3.477, 3.138, 6.759], [5.368, 5.884, 12.488], [4.702, 2.614, 8.84], [6.469, 4.888, 11.811], [8.611, 3.685, 13.691], [4.975, 2.614, 10.493], [4.295, 1.884, 7.456], [10.19, 3.255, 11.134], [2.595, 9.152, 6.411], [4.532, 5.652, 7.771], [8.241, 4.316, 5.462], [0.747, 9.041, 8.329], [3.617, 2.763, 11.489], [4.235, 5.447, 13.528], [8.351, 8.266, 10.598], [2.033, 2.942, 13.666], [8.18, 1.117, 6.424], [0.695, 7.567, 6.052], [9.844, 1.242, 8.433], [0.072, 10.287, 6.23], [0.232, 5.026, 5.581], [1.97, 10.373, 10.274], [2.716, 5.594, 5.995], [6.854, 4.629, 6.277], [5.634, 1.477, 6.644], [7.288, 1.22, 8.835], [8.842, 2.815, 10.343], [9.772, 1.103, 6.782], [8.883, 9.472, 11.517], [5.046, 8.304, 7.223], [3.22, 8.6, 8.953], [7.584, 5.876, 11.234], [7.79, 6.877, 9.992], [6.85, 6.189, 6.787], [1.762, 8.933, 9.552], [0.929, 5.877, 8.01], [10.278, 2.436, 5.984], [1.089, 0.365, 11.525], [7.044, 1.832, 7.339], [4.3, 1.19, 20.655], [2.482, 2.945, 22.259], [3.998, 0.664, 15.873], [1.233, 6.437, 23.846], [5.336, 4.691, 24.269], [2.683, 2.392, 16.153], [1.852, 1.858, 18.227], [0.086, 4.688, 24.272], [1.233, 2.939, 23.845], [8.031, 9.953, 18.855], [7.731, 2.938, 22.26], [8.593, 5.432, 18.061], [5.568, 1.845, 16.565], [9.145, 8.187, 22.741], [6.483, 2.94, 23.846], [3.423, 3.133, 18.775], [4.982, 3.006, 20.082], [0.088, 8.188, 24.266], [3.895, 8.191, 22.741], [5.01, 9.941, 22.456], [3.951, 4.762, 20.738], [6.865, 0.807, 17.762], [3.37, 0.41, 17.738], [0.088, 1.19, 24.268], [7.73, 6.442, 22.259], [8.213, -0.134, 16.015], [6.716, 7.287, 19.533], [3.578, 10.043, 19.584], [2.529, 4.693, 24.218], [8.26, 6.061, 16.247], [-0.241, 6.436, 22.456], [8.49, 2.123, 17.562], [2.113, 8.73, 18.965], [0.061, 0.074, 14.719], [6.846, 9.165, 20.215], [9.952, 7.533, 16.362], [-0.239, 2.94, 22.455], [2.479, 9.939, 22.258], [5.806, 4.677, 19.081], [9.146, 4.687, 22.742], [3.462, 6.189, 18.438], [1.886, 0.779, 19.828], [9.163, 8.91, 14.992], [8.749, 8.269, 20.691], [7.78, 1.193, 24.217], [1.232, 9.938, 23.843], [8.619, 6.355, 19.813], [9.279, 1.343, 20.575], [5.563, 10.071, 18.863], [9.146, 1.19, 22.742], [5.337, 1.189, 24.271], [6.481, 6.44, 23.844], [8.848, 2.861, 19.482], [2.53, 8.19, 24.216], [4.848, 6.345, 19.78], [2.53, 1.191, 24.211], [4.453, 8.311, 20.549], [7.777, 4.691, 24.214], [3.895, 4.691, 22.742], [0.377, 0.666, 17.441], [7.781, 8.19, 24.218], [7.73, 9.941, 22.26], [9.624, 1.427, 16.074], [5.009, 2.94, 22.457], [2.48, 6.44, 22.259], [5.338, 8.192, 24.268], [0.033, 6.805, 19.482], [-0.243, 9.938, 22.456], [6.326, 6.128, 16.54], [3.898, 1.19, 22.74], [6.484, 9.94, 23.847], [5.009, 6.442, 22.454], [4.604, 4.448, 16.852], [8.742, 4.811, 14.809], [2.045, 6.553, 11.51], [6.585, 0.877, 13.39], [1.561, 6.578, 14.814], [4.476, 3.851, 13.852], [4.183, 1.383, 13.846], [5.512, 7.914, 15.596], [9.134, 4.584, 20.602], [5.505, 9.97, 15.351], [1.08, 7.767, 17.49], [2.121, 4.82, 15.716], [0.363, 3.144, 18.904], [8.478, 2.19, 14.303], [8.276, 9.477, 13.007], [1.515, 4.996, 20.024], [6.726, 2.146, 19.351], [-0.074, 9.846, 19.732]]}, "run_times": ["melt and quench of 2 cells with the learned potential PET-MAD, 64 runs (162 atoms): 2,187 to 12,971 s each on 4 vCPUs (AMD EPYC, Intel Xeon).", "r²SCAN relaxation, 117 runs (162 atoms): 395 to 4,771 s each on 16 vCPUs (AMD EPYC, Intel Xeon).", "HSE06 single point (162 atoms): 1,364 s on 16 vCPUs (AMD EPYC)."]}